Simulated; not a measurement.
{"subject": "Diffusion of one Pt adatom at an A step (with a square microfacet) of Mg(0001)", "series": ["Adatoms at an A step (with a square microfacet) of Mg(0001), in which the adatom changes", "Pt adatoms at an A step (with a square microfacet) of metals' close-packed faces, in which the substrate's metal changes"], "substrate": "The cell has Mg₁₀₈ and one adatom, in 9.53 × 22.60 Å at 90°, and is 26.3 Å high. It was cut from the hcp crystal (a = 3.177 Å in r²SCAN+rVV10, and r²SCAN+rVV10's c/a of 1.618), with close-packed rows along x, and its lowest 54 atoms are held. The slab is the vicinal (1 0 -1 8) face, whose straight steps have no kinks and lie only four or five rows apart. The clean slab was relaxed in each semilocal method, also from one random shake, which found nothing lower by over 0.02 eV. No other reconstruction was tried, whatever the real face does.", "method": {"r²SCAN+rVV10": "Plane-wave PAW in the DFT code, with a cutoff of 570 eV (the middle of a smooth one), 4 × 2 k-points shifted off Γ, Gaussian smearing of 0.15 eV extrapolated to zero, and a dipole correction. Sites and saddles were run without spin, unless a test of each found a lower magnetic state. Each site and saddle is converged to 0.03 eV/Å on DFT's own forces, and each saddle's DFT curvature along its path is negative or nearly zero, unless a doubt says otherwise. Forces had an SCF tolerance of 1e-6 eV an atom, which is looser than the default. Each energy had the default, and the program's search for lower electronic states.", "PBEsol": "Converged in the same way at its own lattice constant (-0.0%), with a cutoff of 420 eV. Its points began at r²SCAN+rVV10's, and it had no search of its own for other sites or paths.", "RPBE": "Converged in the same way at its own lattice constant (+1.7%), with a cutoff of 420 eV. Its points began at r²SCAN+rVV10's, and it had no search of its own for other sites or paths.", "search": "The learned potential PET-MAD-S v1.6.0, corrected to this case's 43 r²SCAN+rVV10 points, proposed the structures. From 22 unlike places it found 6 sites and traced 9 paths between sites. Exchange with the surface's atoms isn't covered. Every energy here is DFT's, but which sites a saddle joins, and the stability of each point in other directions, rest on that corrected potential.", "left_out": "The energies have no zero-point or thermal part, and no spin–orbit coupling. The cell is neutral, and the surface has no defects but those named."}, "known_errors": ["Against 5 measured barriers along steps, r²SCAN+rVV10's median error is 35% (0.27 eV), and against 10 measured Ehrlich–Schwoebel barriers it is 0.15 eV (120% of their mean size), with 0.68 eV the worst. PBEsol's are 39% and 136%, and RPBE's 30% and 98%. Always guessing the median measured value would err by 18% and 0.05 eV (44%), so both miss our marks. It was noticed afterwards that one measured descent probably counts from a trap at the step's brink. Counted so, r²SCAN+rVV10's median error falls to 0.10 eV (85%), which still misses. Real steps have kinks, at which descent can be easier. On flat faces, mostly of metals, r²SCAN+rVV10's barriers have a median error of 26% against 87 measurements, which misses our mark of 20%.", "Against 26 measured adsorption energies of metal atoms, nearly all on metals, r²SCAN+rVV10's median error is 26% (0.53 eV; always guessing the measured median gives 15%), and it binds too strongly in 21. That misses our mark of 10%.", "A harder search from other starts, begun on another potential, was made for 7 random cases of this sort (1 slower one had not ended, and may do worse). It changed none of 27 barriers by over 0.03 eV, and 1 more had a value in only one of the searches. Rearranged structures are only met by chance, and it met one over 0.1 eV below the usual search's lowest in none of those cases.", "In 4 random cases at steps, one more layer with a finer k-mesh and more vacuum changed barriers by a mean of 0.02 eV (4% of their mean size) and at most 0.05 eV, and adsorption energies by a mean of 0.01 eV (1% or less of their mean size) and at most 0.01 eV. It changed one case's Ehrlich–Schwoebel barriers by more, from +0.09 to -0.06 eV by a hop, and from -0.07 to -0.16 by exchange. Wider terraces weren't tried. "], "meanings": "An adsorption energy is from the clean slab and the free atom, and is negative where the atom binds. The terrace's hop runs along the step, between the first and second rows behind the edge's own. A barrier for descending counts from the lowest site at the brink, or from the terrace's if the brink has none. An Ehrlich–Schwoebel barrier is the descent's saddle less that of the terrace's hop. In an exchange the adatom takes the place of an atom of the edge, and pushes it out to the step's foot. Exchange on the terrace and along the foot isn't covered, though on some (100) faces it is the terrace's easier move.", "doubts": ["Some of these results are doubtful; see the notes after them."], "energies_eV": {"barrier for hopping along the step's foot": {"r²SCAN+rVV10": 0.91, "PBEsol": 0.868, "RPBE": 0.761}, "energy at the step's foot, from the terrace": {"r²SCAN+rVV10": -1.199, "PBEsol": -1.195, "RPBE": -0.958}, "adsorption energy at the step's foot": {"r²SCAN+rVV10": -6.969, "PBEsol": -7.258, "RPBE": -6.021}}, "not_found": ["The barrier for hopping on the terrace isn't given in r²SCAN+rVV10, PBEsol and RPBE, as r²SCAN+rVV10's lowest route has its top at the brink, between the edge's row and the first one behind it. That route's top lies 0.26, 0.26 and 0.20 eV above the site.", "Nor is any Ehrlich–Schwoebel barrier given in r²SCAN+rVV10, PBEsol and RPBE, as those count from the terrace's saddle.", "r²SCAN+rVV10 has no barrier for descending by a hop, as the paths that were tried lead down into a rearranged structure.", "The adsorption energy in the rearranged structure isn't given in r²SCAN+rVV10, as a structure that it uses has a whole endless row of the surface slid along, which only so small a cell allows."], "agreement_between_methods": ["The barrier for hopping along the step's foot spans 0.149 eV among these 3 methods, or 18% of their mean size.", "The adsorption energy at the step's foot spans 1.237 eV among these 3 methods, or 18% of their mean size.", "They agree on the sign of each energy that more than one of them gives."], "sites_and_saddles_in_r²SCAN+rVV10": {"terrace site": {"nearest_neighbours_A": "2 Mg at 2.45, 1 Mg at 2.64, 1 Mg at 2.68", "distance_beyond_the_edge's_row_A": -2.85, "height_over_the_edge's_row_A": 1.53, "most_displaced_atom_of_the_slab": "Mg, by 0.56 Å", "adatom's_Hirshfeld_moment_muB": 0.0, "change_in_the_work_function_eV": 0.08, "atoms_around_the_adatom_A": "Pt 0.00 0.00 0.00; Mg 1.84 0.51 -1.53; Mg -1.85 0.51 -1.53; Mg 0.00 -2.02 -1.70; Mg 0.00 2.61 -0.62; Mg 0.00 0.35 -4.11"}, "saddle on the terrace, whose barrier isn't given": {"energy_over_the_terrace_site_eV": 0.258, "nearest_neighbours_A": "2 Mg at 2.46, 1 Mg at 2.48", "distance_beyond_the_edge's_row_A": -1.88, "height_over_the_edge's_row_A": 1.64, "most_displaced_atom_of_the_slab": "Mg, by 0.13 Å", "adatom's_Hirshfeld_moment_muB": 0.0, "change_in_the_work_function_eV": 0.11, "adatom's_rough_share_of_the_motion_along_the_path": 0.54, "atoms_around_the_adatom_A": "Pt 0.00 0.00 0.00; Mg 1.67 -0.41 -1.76; Mg -1.70 -0.41 -1.74; Mg -0.02 2.20 -1.15; Mg -0.02 -3.01 -2.20; Mg 3.19 2.22 -1.15; Mg -3.24 2.22 -1.15"}, "site at the step's foot": {"energy_over_the_terrace_site_eV": -1.199, "nearest_neighbours_A": "2 Mg at 2.50, 2 Mg at 2.59, 1 Mg at 2.85, 1 Mg at 2.88", "distance_beyond_the_edge's_row_A": 1.94, "height_over_the_edge's_row_A": -0.89, "most_displaced_atom_of_the_slab": "Mg, by 0.45 Å", "adatom's_Hirshfeld_moment_muB": 0.0, "change_in_the_work_function_eV": 0.05, "atoms_around_the_adatom_A": "Pt 0.00 0.00 0.00; Mg -1.79 0.49 -1.66; Mg 1.80 0.49 -1.66; Mg 1.65 -1.92 0.56; Mg -1.65 -1.92 0.56; Mg 0.00 -2.00 -2.04; Mg 0.00 2.81 -0.62"}, "saddle along the step's foot": {"energy_over_the_terrace_site_eV": -0.289, "nearest_neighbours_A": "1 Mg at 2.41, 2 Mg at 2.61, 1 Mg at 2.69", "distance_beyond_the_edge's_row_A": 3.21, "height_over_the_edge's_row_A": -0.9, "most_displaced_atom_of_the_slab": "Mg, by 0.65 Å", "adatom's_Hirshfeld_moment_muB": 0.0, "change_in_the_work_function_eV": 0.09, "adatom's_rough_share_of_the_motion_along_the_path": 0.53, "atoms_around_the_adatom_A": "Pt 0.00 0.00 0.00; Mg 0.00 -0.81 -2.28; Mg -1.55 1.84 -1.01; Mg 1.55 1.84 -1.01; Mg 0.00 -2.68 0.12; Mg -3.08 -0.78 -1.60; Mg 3.08 -0.78 -1.60"}, "rearranged structure": {"nearest_neighbours_A": "2 Mg at 2.54, 2 Mg at 2.56, 2 Mg at 2.60, 1 Mg at 2.95, 1 Mg at 2.97", "distance_beyond_the_edge's_row_A": -0.75, "height_over_the_edge's_row_A": -0.8, "most_displaced_atom_of_the_slab": "Mg, by 1.97 Å, with its neighbours 1 Pt at 2.54, 1 Mg at 2.94 Å", "adatom's_Hirshfeld_moment_muB": 0.0, "change_in_the_work_function_eV": -0.02, "atoms_around_the_adatom_A": "Pt 0.00 0.00 0.00; Mg 1.82 1.21 1.29; Mg -1.83 1.20 1.29; Mg 1.76 0.46 -1.80; Mg -1.76 0.46 -1.80; Mg 1.65 -1.94 0.52; Mg -1.65 -1.94 0.52; Mg 0.00 2.84 -0.81; Mg 0.00 -2.07 -2.13"}}, "clean_surface": {"work_function_eV": {"r²SCAN+rVV10": 3.79, "PBEsol": 3.72, "RPBE": 3.6}}, "free_atom": {"moment_muB": {"r²SCAN+rVV10": 2.0, "PBEsol": 2.0, "RPBE": 2.0}, "has_fractional_occupations_in": ["PBEsol"]}, "notes_on_the_results": {"doubts": ["The search met a structure in which the atom has gone beneath the surface, or displaced or reacted with its atoms, and which is 0.65 eV lower in r²SCAN+rVV10. So any barriers are those of a metastable adatom, and the barrier to that structure, which wasn't calculated, may be lower.", "In r²SCAN+rVV10 a path between sites leads down into a rearranged structure, on the corrected potential. It wasn't counted as a hop, so the atom may well sink or react before it hops, and no rates are given."]}, "run_times": ["r²SCAN+rVV10 relaxation of a bulk metal in the DFT code (2 atoms): 15 s on 8 vCPUs (AMD EPYC).", "r²SCAN+rVV10 relaxation of a clean slab (108 atoms): 662 s on 16 vCPUs (Intel Xeon 6975P-C).", "search for sites and paths on the learned potential PET-MAD-S v1.6.0 (109 atoms): 753 s on 8 vCPUs (AMD EPYC).", "r²SCAN+rVV10 single points that steer the search in the DFT code, 11 runs (109 atoms): 11 to 38 s each on one H100.", "search for sites and paths on the learned potential PET-MAD-S v1.6.0, corrected to the DFT points so far, 7 runs (109 atoms): 362 to 1,952 s each on 8 vCPUs (AMD EPYC, Intel Xeon).", "r²SCAN+rVV10 points that settle a minimum, and its search for lower states, in the DFT code, 6 runs (109 atoms): 43 to 73 s each on one H100.", "r²SCAN+rVV10 points that settle a saddle, and its search for lower states, in the DFT code, 5 runs (109 atoms): 28 to 59 s each on one H100.", "r²SCAN+rVV10 single point of a clean slab, with the search for lower states, in the DFT code (108 atoms): 33 s on one H100.", "r²SCAN+rVV10 states of a free atom in the DFT code (1 atoms): 323 s on 8 vCPUs (AMD EPYC).", "r²SCAN+rVV10 single points for the adatom's vibrations in the DFT code, 4 runs (109 atoms): 30 to 56 s each on one H100.", "PBEsol relaxation of a bulk metal in the DFT code (2 atoms): 7 s on 8 vCPUs (AMD EPYC).", "PBEsol relaxation of a clean slab, 2 runs (108 atoms): 31 to 399 s each on 16 vCPUs (AMD EPYC, AMD EPYC 9755).", "PBEsol single point of a clean slab, with the search for lower states, in the DFT code (108 atoms): 446 s on 16 vCPUs (Intel Xeon 6975P-C).", "PBEsol states of a free atom in the DFT code (1 atoms): 16 s on 8 vCPUs (AMD EPYC).", "PBEsol points that settle a minimum, and its search for lower states, in the DFT code, 2 runs (109 atoms): 31 s each on one H100.", "PBEsol points that settle a saddle, and its search for lower states, in the DFT code, 2 runs (109 atoms): 28 to 37 s each on one H100.", "RPBE relaxation of a bulk metal in the DFT code (2 atoms): 7 s on 8 vCPUs (AMD EPYC).", "RPBE relaxation of a clean slab, 2 runs (108 atoms): 67 to 487 s each on 16 vCPUs (Intel Xeon).", "RPBE single point of a clean slab, with the search for lower states, in the DFT code (108 atoms): 505 s on 16 vCPUs (AMD EPYC 9755).", "RPBE states of a free atom in the DFT code (1 atoms): 24 s on 8 vCPUs (AMD EPYC).", "RPBE points that settle a minimum, and its search for lower states, in the DFT code, 2 runs (109 atoms): 28 to 40 s each on one H100.", "RPBE points that settle a saddle, and its search for lower states, in the DFT code, 2 runs (109 atoms): 33 to 44 s each on one H100."]}